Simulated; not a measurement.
{"formula": "Mg8Ag2Sn", "space_group": "Imm2", "property": "relaxed structure and formation energy", "method": {"name": "r²SCAN", "program": "dft", "known_error": "On alloys and other crystals with few anions or none in our tests, it missed measured formation enthalpies by 0.05 eV per atom and volumes by 1.5% on average. Its competing phases and elements may have used any of our builds. Put on one zero, their energies agreed within 0.13 meV per atom in nine of ten, but about one magnetic run in fifty ended in another state."}, "notes": ["A learned potential took the relaxation's first steps, and DFT finished it. No distortion of lower symmetry was looked for, except any that an order of spins or orbitals brings, so the crystal may be unstable against one.", "The values with spin–orbit coupling rest on a further run, with no atom moved. All the others leave it out.", "The hull is built from a list of measured and predicted phases of these elements, in the same method. Most of those were relaxed by a learned potential and then loosely by DFT, which in a few left the potential's cell as it was.", "In our tests the cohesive energies of 22 transition metals missed by 0.4 eV per atom on average, and a compound carries its elements' errors in proportion.", "The states at the Fermi level are averaged over about 0.1 eV.", "A label such as Mg1 counts that element's sites, in the structure's order.", "The formation energy is relative to hcp Mg, fcc Ag and grey Sn.", "Our list of phases has no other structure of this formula, so none was compared.", "r²SCAN puts grey tin, the reference for Sn, about 0.1 eV per atom too far below white tin, the metal (against the real difference in Mehl et al., arXiv:2010.07168). So a metal's formation energy can be about 0.1 eV too high for each Sn atom, as our fit to measured intermetallics also finds, with a wide scatter. That changes its energy above the hull only where elemental Sn is a competing phase."], "structure": {"cell": {"a": 4.716, "b": 14.301, "c": 6.91}, "sites": [["Mg", "2a", 0, 0, 0], ["Mg", "2b", 0, 0.5, 0.2119], ["Mg", "4d", 0, 0.165, 0.6826], ["Mg", "4d", 0, 0.2049, 0.1343], ["Mg", "4d", 0, 0.3767, 0.8408], ["Ag", "4d", 0, 0.3398, 0.4361], ["Sn", "2a", 0, 0, 0.4191]], "relaxed_in": "r²SCAN", "before_relaxation": {"source": "a calculated one from the Alexandria database", "space_group": "Imm2", "cell": {"a": 4.744, "b": 14.261, "c": 7.066}, "sites": [["Mg", "2a", 0, 0, 0], ["Mg", "2b", 0, 0.5, 0.2078], ["Mg", "4d", 0, 0.1637, 0.6849], ["Mg", "4d", 0, 0.2071, 0.131], ["Mg", "4d", 0, 0.3782, 0.8339], ["Ag", "4d", 0, 0.3398, 0.4358], ["Sn", "2a", 0, 0, 0.4188]]}}, "values": {"formation_energy_eV_per_atom": -0.1, "energy_above_hull_meV_per_atom": 65, "cohesive_energy_eV_per_atom": 2.16, "band_gap_eV": 0.0, "states_at_fermi_level_per_eV_per_atom": 0.31, "unenhanced_sommerfeld_coefficient_mJ_per_K2_per_mol_of_atoms": 0.73, "density_g_per_cm3": 3.77, "volume_Å3_per_atom": 21.19, "magnetic_order": "none", "formation_energy_with_spin_orbit_eV_per_atom": -0.101, "band_gap_with_spin_orbit_eV": 0.0, "states_at_fermi_level_with_spin_orbit_per_eV_per_atom": 0.31, "dimensions_of_bonding": 3, "is_polar": true, "nearest_neighbours_Å": {"Mg–Ag": 2.77, "Mg–Sn": 2.9}, "neighbours": {"Mg1": "1 Sn at 2.90 Å, 6 Mg (2 at 3.07, 2 at 3.09 and 2 at 3.22 Å) and 4 Ag at 3.32 Å", "Mg2": "2 Ag at 2.77 Å (112° apart), 8 Mg (2 at 3.09, 2 at 3.11 and 4 at 3.34 Å) and 2 Sn at 3.11 Å [distorted cuboctahedron]", "Mg3": "3 Ag (2 at 2.94 and 1 at 3.03 Å), 1 Sn at 2.98 Å and 9 Mg at 3.02 to 3.39 Å", "Mg4": "3 Ag (2 at 2.80 and 1 at 2.84 Å), 7 Mg at 2.99 to 3.19 Å and 1 Sn at 3.53 Å", "Mg5": "1 Ag at 2.85 Å, 8 Mg at 2.99 to 3.53 Å and 2 Sn at 2.99 Å", "Ag": "10 Mg at 2.77 to 3.32 Å", "Sn": "11 Mg (9 at 2.90 to 3.11 and 2 at 3.53 Å) [1 more Mg at 4.01 Å]"}, "lowest_mixture_of_other_formulas": [{"formula": "Mg26Ag7", "space_group": "Fm-3", "share_of_atoms": 0.5, "formation_energy_eV_per_atom": -0.117, "structure_is_from": "the Materials Project"}, {"formula": "Mg2Sn", "space_group": "Fm-3m", "share_of_atoms": 0.273, "formation_energy_eV_per_atom": -0.26, "structure_is_from": "the Materials Project"}, {"formula": "Mg2Ag", "space_group": "Fd-3m", "share_of_atoms": 0.227, "formation_energy_eV_per_atom": -0.16, "structure_is_from": "Alexandria"}], "energy_above_that_mixture_meV_per_atom": 65}, "notes_on_the_results": {"notes": ["No moments survive from a start with parallel spins."]}, "run_times": {"relaxation_and_ground_state": ["The learned potential PET-MAD, first guess at the structure, which DFT may not use (11 atoms): 12 s on 4 vCPUs (AMD EPYC).", "r²SCAN single point, 3 runs (11 atoms): from 17 s (135 k-points, light settings) to 25 s (135 k-points, spin-polarised, light settings) on 4 vCPUs (AMD EPYC), summing to 66 s.", "r²SCAN single point (11 atoms, 432 k-points): 13 s on 16 vCPUs (AMD EPYC).", "r²SCAN relaxation, 2 runs (11 atoms): 15 s (160 k-points, 6 steps) and 24 s (432 k-points, 5 steps) on 16 vCPUs (AMD EPYC).", "r²SCAN single point with band energies (11 atoms, 192 k-points, bands at 175 k-points): 18 s on 16 vCPUs (AMD EPYC).", "r²SCAN single point with density of states (11 atoms, 72 k-points, 576-point k-mesh for the density of states): 11 s on 16 vCPUs (AMD EPYC).", "r²SCAN+SOC single point with density of states (11 atoms, 72 k-points, 576-point k-mesh for the density of states): 26 s on 16 vCPUs (AMD EPYC).", "Together these used 34 vCPU-minutes."]}}